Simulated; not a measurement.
{"formula": "C15H15NO4S", "space_group": "P-1", "property": "orbital make-up of the electronic states", "method": {"name": "r²SCAN+rVV10, with Löwdin's projections of the states", "program": "our DFT code", "known_error": "In our tests on 61 crystals, our DFT code and VASP agreed within 0.05 eV on a centre and 1 point on a share nine times in ten, but another choice of orbitals often changes a share by 10 to 60% of itself, and typically moves a centre by 0.1 eV, or by 0.3 for an early metal's d and 0.7 for a metal's p."}, "notes": ["Our DFT code projects the states on free atoms' orbitals, made orthogonal by Löwdin's method, and our own script averages over energy, so counts and shares are approximate.", "A shell's centre is the mean energy of the middle 80% of its filled states, over all its element's atoms, and its marks are the means around their 10% and 90% points. Its count includes its share of the bonds, so a formally empty shell has one too.", "Energies are from the valence-band top, and states are counted down to −12 eV. A shell may have gaps between its marks, so its centre is a mean and needn't be a level. Weight in a distant band can pull a mark far out, and the centre too.", "The shares of the highest filled and the lowest empty state are means over any states that are degenerate with them. Those within 0.3 eV can differ, since a flatter band nearby can outweigh that state.", "The rest of the states lies in shells that aren't named, such as most elements' outer s, or in no orbital, as between the atoms.", "The remaining notes are on the crystal's structure and ground state.", "In a crystal of molecules, the gap in r²SCAN+rVV10 was typically 35 to 45% narrower than by G₀W₀ in our tests."], "caution": "Some of these results are doubtful; see the notes after them.", "structure": {"cell": {"a": 8.492, "b": 8.612, "c": 10.244, "alpha": 110.16, "beta": 97.11, "gamma": 98.95}, "sites": [["C", "2i", 0.0346, 0.0197, 0.2014], ["C", "2i", 0.0772, 0.8003, 0.3368], ["C", "2i", 0.0687, 0.1426, 0.6644], ["C", "2i", 0.0868, 0.0294, 0.7329], ["C", "2i", 0.1194, 0.5834, 0.778], ["C", "2i", 0.1791, 0.9634, 0.2066], ["C", "2i", 0.1729, 0.5508, 0.8983], ["C", "2i", 0.2013, 0.8542, 0.2769], ["C", "2i", 0.2248, 0.6753, 0.7238], ["C", "2i", 0.3344, 0.6132, 0.9653], ["C", "2i", 0.3408, 0.1751, 0.5996], ["C", "2i", 0.3849, 0.7382, 0.7935], ["C", "2i", 0.3863, 0.217, 0.0083], ["C", "2i", 0.442, 0.7089, 0.9152], ["C", "2i", 0.4416, 0.2654, 0.5259], ["H", "2i", 0.0154, 0.1043, 0.1461], ["H", "2i", 0.0909, 0.4785, 0.9395], ["H", "2i", 0.1512, 0.2717, 0.5426], ["H", "2i", 0.1809, 0.6986, 0.6302], ["H", "2i", 0.198, 0.9843, 0.7355], ["H", "2i", 0.2742, 1.0029, 0.1563], ["H", "2i", 0.3141, 0.8116, 0.2854], ["H", "2i", 0.301, 0.2516, 0.0793], ["H", "2i", 0.3692, 0.3054, 0.4529], ["H", "2i", 0.3582, 0.2583, 0.9206], ["H", "2i", 0.3762, 0.5899, 0.0598], ["H", "2i", 0.3654, 0.0787, 0.9638], ["H", "2i", 0.4662, 0.8136, 0.7538], ["H", "2i", 0.4768, 0.6223, 0.3932], ["H", "2i", 0.4844, 0.8188, 0.5294], ["O", "2i", 0.0967, 0.687, 0.4055], ["O", "2i", 0.122, 0.4152, 0.4077], ["O", "2i", 0.1833, 0.4864, 0.2019], ["O", "2i", 0.3969, 0.0887, 0.6592], ["N", "2i", 0.1856, 0.2015, 0.5982], ["S", "2i", 0.0843, 0.4902, 0.3062]], "relaxed_in": "r²SCAN+rVV10", "starting_structure": "a measured one from the Crystallography Open Database"}, "values": {"filled_shells": {"C 2p": {"electrons_per_atom": 2.8, "centre_eV": -4.72, "lower_mark_eV": -9.2, "upper_mark_eV": -1.0}, "H 1s": {"electrons_per_atom": 0.7, "centre_eV": -5.47, "lower_mark_eV": -9.8, "upper_mark_eV": -3.1}, "O 2p": {"electrons_per_atom": 4.7, "centre_eV": -4.13, "lower_mark_eV": -8.0, "upper_mark_eV": -1.3}, "N 2p": {"electrons_per_atom": 3.8, "centre_eV": -5.9, "lower_mark_eV": -10.3, "upper_mark_eV": -0.5}, "S 3p": {"electrons_per_atom": 1.4, "centre_eV": -7.65, "lower_mark_eV": -10.7, "upper_mark_eV": -4.1}}, "shares_within_0.3_eV_of_the_valence_band_top_percent": {"C 2p": 63, "N 2p": 23, "O 2p": 12, "H 1s": 1, "the rest": 1}, "shares_within_0.3_eV_of_the_conduction_band_bottom_percent": {"C 2p": 75, "O 2p": 7, "S 3p": 7, "H 1s": 4, "the rest": 7}, "shares_of_the_highest_filled_state_percent": {"C 2p": 57, "N 2p": 27, "O 2p": 14, "H 1s": 1, "the rest": 2}, "shares_of_the_lowest_empty_state_percent": {"C 2p": 74, "S 3p": 8, "O 2p": 7, "H 1s": 4, "the rest": 7}}, "ground_state": {"method": "r²SCAN+rVV10", "program": "our DFT code", "energy_above_hull_meV_per_atom": 204, "magnetic_order": "none"}, "notes_on_the_results": {"notes": ["What a shell has below the lowest energy that is counted, as in the 2s bands of N, O and F, is left out, so its count can be short. That limit may run through a band here, so the marks and centres of N 2p and S 3p may depend on it."]}, "run_times": {"this_property": ["Our DFT code, r²SCAN+rVV10 single point with density of states (72 atoms, 36 k-points, 294-point k-mesh for the density of states): 3.8 min on 16 vCPUs (Intel Xeon)."]}}